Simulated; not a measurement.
{"formula": "Ba2Ge5Si3O18", "space_group": "P-6", "property": "band gap under pressure", "method": {"name": "r²SCAN, from cells of slightly less and more volume with the shape and atoms relaxed, at 0 K", "program": "dft", "known_error": "In our tests of r²SCAN on nine mostly stiff crystals without moments, the gap's dE/d ln V was on average 1.0 eV from the measured one and its dE/dP 7 meV per GPa, though a soft crystal's error per GPa can be many times that."}, "notes": ["The remaining notes are on the crystal's structure and ground state.", "The gap in r²SCAN is typically 20 to 30% too narrow, by our tests."], "structure": {"cell": {"a": 6.692, "c": 9.763}, "sites": [["Ba", "2g", 0, 0, 0.2532], ["Ge", "2h", "1/3", "2/3", 0.2579], ["Ge", "3j", 0.4496, 0.0247, 0], ["Si", "3k", 0.457, 0.4153, 0.5], ["O", "3j", 0.3845, 0.2518, 0], ["O", "3k", 0.4105, 0.1481, 0.5], ["O", "6l", 0.0987, 0.6666, 0.3628], ["O", "6l", 0.1152, 0.4237, 0.1487]], "relaxed_in": "r²SCAN", "starting_structure": "a calculated one from the Materials Project"}, "values": {"gap_slope_with_pressure_meV_per_GPa": 56.3, "gap_slope_with_log_volume_eV": -7.0, "least_direct_gap_slope_with_log_volume_eV": -7.14, "hydrostatic_bulk_modulus_GPa": 124}, "ground_state": {"method": "r²SCAN", "program": "dft", "energy_above_hull_meV_per_atom": 12, "band_gap_eV": 4.15, "magnetic_order": "none"}, "notes_on_the_results": {"notes": ["With 2% less and more volume (steps of 0.02 in ln V), and the shape and atoms relaxed, the pressure changes by +2.60 and −2.38 GPa, which is a bulk modulus of 124 GPa. Each 1% of volume changes a by 0.39% and c by 0.22%.", "The r²SCAN gap changes by +136 meV when squeezed and by −144 meV when stretched, so dE/d ln V is −7.00 eV and dE/dP is 56.3 meV per GPa.", "The least direct gap changes by +139 meV when squeezed and by −147 meV when stretched, so its dE/d ln V is −7.14 eV and its dE/dP is 57.4 meV per GPa."]}, "run_times": {"this_property": ["r²SCAN relaxation in a fixed cell, 5 runs (28 atoms, 144 k-points): from 22 s (2 steps) to 37 s (6 steps) on 16 vCPUs (AMD EPYC), summing to 2.5 min.", "r²SCAN single point with band energies, 3 runs (28 atoms, 48 k-points, bands at 42 k-points): 13 to 17 s each on 16 vCPUs (AMD EPYC), summing to 46 s.", "Together these used 51 vCPU-minutes."]}}